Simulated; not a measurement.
{"step": "HN(CH3)2* → N(CH3)2* + H*", "face": "γ-TiAl(110)", "about": "Part of a network of reactions for the thermal atomic layer deposition of TiAl on itself. The slab was cut from the crystal at rev-vdW-DF2's lattice (a = 2.808, c = 4.064 Å), and is 8.4 Å thick, with its lowest 57% of atoms held and Al outermost. Its indices are those of the usual four-atom cell, whose a is √2 times that one. In rev-vdW-DF2 it had the lowest surface energy, by only 1 to 3%, of 8 endings of 5 low-index faces that aren't polar, each in its smallest cell, at chemical potentials midway between those of the film's equilibria with its two neighbouring solids. In rev-vdW-DF2's tests of this slab with Cl, CO and an adatom, a finer k-mesh than the energies' moved an energy of adsorption by up to 0.02 eV (1.3%), a wider cell (where the site was the same) by 0.02 eV (1.4%), and more held layers by 0.09 eV (6.0%), where the percentages are of those energies' mean size. The film is taken to be this form of the crystal, though it may grow in another, or be amorphous. The clean slab has no moment in rev-vdW-DF2, but r²SCAN+rVV10 has a magnetic state that is 5 meV an atom lower, which isn't used.", "method": "Plane-wave PAW DFT in our DFT code. rev-vdW-DF2 made the structures and vibrations, from starts that learned potentials proposed, and r²SCAN+rVV10, optB88-vdW and RPBE are single points on those structures. optB88-vdW is close kin to rev-vdW-DF2, so their agreement shows little, and RPBE has no dispersion, so it binds large fragments too weakly. A star marks what is adsorbed. Each fragment is alone in its cell on a clean face, where a film that grows is crowded and rough. Energies are electronic, with no zero-point energy unless they say so. The slab is Al48Ti36, with its lowest 48 atoms held, in a cell of 1.37 nm² by 25 Å, with a dipole correction. Its k-mesh is 2×2 shifted for structures and 3×3 for energies, which are extrapolated from a Gaussian smearing of 0.2 eV. Each energy had a search for lower electronic states. rev-vdW-DF2's also tested for a magnet, and the other methods have spin only where it found one. Wavenumbers are with the slab held still, so by the reduced mass the stretch of a bond to one of its atoms is too low, by up to about half where that atom is much the lighter. Reactants and products are each at their lowest found, and apart, from runs that aren't among those timed here. Free molecules and solids were relaxed in rev-vdW-DF2 too, in cells and meshes of their own, and each method has one cutoff for them and the slab. Atoms count as bonded within 1.22 times the sum of their covalent radii plus 0.1 Å, and hollows of different stacking aren't told apart.", "search": "The learned potential PET-MAD began 18 scans and 40 guesses with the bonds half made, and refined the lowest, which it also tried at 24 other places. Another learned potential climbed from 32 copies of the lowest tops. DFT tried 2 of the lowest paths, and a lower one may exist. Moves between sites and conformers are taken to be faster than the step. One calculator jumped between all these structures, which is the likely cause of any warning on its trajectory's energy.", "known_errors": ["Against 15 barriers of small molecules on Ru, Rh, Ir and NiAl, derived from measurements (three are those of functionals that match molecular beams, one of them RPBE), the mean absolute error was 0.41 eV (46% of the mean size) in rev-vdW-DF2, 0.50 (55%) in r²SCAN+rVV10, 0.35 (39%) in optB88-vdW and 0.16 (18%) in RPBE. On average rev-vdW-DF2 put the 7 from the gas 0.56 eV (77%) too low, the 5 splittings on the surface 0.29 eV (31%) too low and the 3 recombinations 0.28 eV (22%) too high. In rev-vdW-DF2, 29 differences between them of over 0.2 eV (0.87 on average) were 58% off, and 86% had the right sign. So rev-vdW-DF2 missed our pass mark (0.2 eV and 25%, with differences under 50% off and 85% right in sign). RPBE met it. Trends between faces are barely tested. No measured case had a halogen, a precursor or a large ligand, or was on Mo or a silicide.", "A random 162 steps were searched again on PET-MAD alone, about three times as hard and from another seed. In rev-vdW-DF2 its top was over 0.1 eV lower (about 14% of a typical barrier) in 24, and that much higher in 11. Only 10 of the lower ones were converged saddles that lead to the products, and those were at most 0.5 eV lower.", "As a test of the program alone, VASP made r²SCAN+rVV10 single points on the same structures for 1099 steps of smaller fragments without spin. Its barriers differed from our DFT code's by a mean 0.004 eV (0.6% of their mean size), and by at most 0.03."], "outcome": "The top is a saddle that was converged on DFT's forces, with a negative curvature along its mode. DFT relaxations from its two sides gave the structures before and after it. Those could stop at 0.05 eV/Å, so either may be a shelf and no true minimum.", "top_above_the_reactants_eV": {"rev-vdW-DF2": 1.06, "r²SCAN+rVV10": 1.19, "optB88-vdW": 1.08, "RPBE": 1.25, "range": "0.19 eV, 17% of their mean size (0.13 eV without RPBE)"}, "top_above_the_free_molecule_eV": {"rev-vdW-DF2": -0.09, "r²SCAN+rVV10": -0.07, "optB88-vdW": -0.11, "RPBE": 0.69, "range": "0.80 eV, 333% of their mean size (0.04 eV without RPBE)", "signs": "differ, but only by RPBE's"}, "reaction_energy_eV": {"rev-vdW-DF2": -0.39, "r²SCAN+rVV10": -0.34, "optB88-vdW": -0.42, "RPBE": -0.08, "range": "0.34 eV, 111% of their mean size (0.08 eV without RPBE)", "signs": "agree"}, "rates": {"about": "By transition-state theory, at kT/h over the highest in free energy of the top and the two sides, with no tunnelling, diffusion or count of equivalent paths. Where two fragments meet, a constant is per site, and is to be multiplied by both coverages. The adsorbate's atoms vibrate harmonically on a rigid slab, with imaginary modes and those under 50 cm⁻¹ raised to that, which understates the entropy of what is loosely bound.", "°C": [200, 300, 400], "forward": {"rev-vdW-DF2_zero_point_change_to_the_top_eV": -0.27, "rev-vdW-DF2_prefactor_over_the_top_at_300_°C_per_s": "8.8e+12", "log10_rate_constant_per_s": {"rev-vdW-DF2": [4.4, 5.9, 7.1], "r²SCAN+rVV10": [3.0, 4.8, 6.1], "optB88-vdW": [4.2, 5.8, 7.0], "RPBE": [2.4, 4.3, 5.7], "range": [2.0, 1.6, 1.4], "range_without_RPBE": [1.4, 1.1, 1.0]}}, "backward": {"rev-vdW-DF2_zero_point_change_to_the_top_eV": -0.1, "rev-vdW-DF2_prefactor_over_the_top_at_300_°C_per_s": "5.9e+13", "log10_rate_constant_per_s": {"rev-vdW-DF2": [-0.8, 1.8, 3.7], "r²SCAN+rVV10": [-1.5, 1.2, 3.2], "optB88-vdW": [-1.2, 1.5, 3.4], "RPBE": [0.6, 3.0, 4.7], "range": [2.1, 1.8, 1.5], "range_without_RPBE": [0.7, 0.6, 0.5]}}, "from_the_gas": {"about": "Of an ideal gas that is trapped at every collision, and then either leaves or takes this step, on 15 sites a nm².", "collisions_per_site_and_s_at_10_Pa": [12000.0, 11000.0, 10000.0], "log10_chance_per_collision": {"rev-vdW-DF2": [-1.2, -1.5, -1.7], "r²SCAN+rVV10": [-1.5, -1.7, -1.9], "optB88-vdW": [-1.0, -1.4, -1.6], "RPBE": [-9.5, -8.4, -7.6], "range": [8.5, 7.0, 6.0], "range_without_RPBE": [0.5, 0.3, 0.3]}}}, "in_rev-vdW-DF2": {"apart": {"HN(CH3)2*": "N to 1 Al", "N(CH3)2*": "N to 2 Al", "H*": "H to 1 Al and 2 Ti"}, "along_the_path": {"before": {"eV_against_the_top_on_the_structures_mesh": -1.06, "parting_N5–H6_Å": 1.03, "bonded": "N to 1 Al"}, "top": {"eV_against_the_top_on_the_structures_mesh": 0.0, "parting_N5–H6_Å": 1.52, "bonded": "N to 1 Al"}, "after": {"eV_against_the_top_on_the_structures_mesh": -1.0, "parting_N5–H6_Å": 3.02, "bonded": "N to 1 Al; H to 1 Al and 2 Ti"}}, "at_the_top": {"bonds_to_the_slab_Å": {"N5–Al(s)": [1.95]}, "own_bonds_Å": {"C1–N5": 1.46, "N5–C7": 1.46}, "bader_charge_e": -0.85, "bader_charges_e": {"C1": 0.32, "N5": -1.24, "C7": 0.32}, "work_function_eV": {"clean": 4.29, "with_it": 3.92}, "largest_move_of_a_slab_atom_Å": 0.31, "wavenumbers_cm-1": "1285i 67 76 105 157 159 252 260 319 488 814 899 901 1017 1068 1118 1125 1198 1373 1399 1404 1423 1426 1444 2878 2883 2931 2936 2964 2967", "structure_Å": "C1 0.00 0.00 2.65; H2 1.03 0.01 3.06; H3 -0.10 -0.92 2.05; H4 -0.70 -0.05 3.50; N5 -0.25 1.19 1.84; H6 0.72 1.19 0.66; C7 0.01 2.38 2.65; H8 -0.09 3.29 2.05; H9 1.05 2.36 3.05; H10 -0.68 2.43 3.51; Al(s) -1.41 1.19 0.27"}}, "notes": ["No barrier was sought between the gas and its adsorbed state."], "run_times": ["a search for a fragment's poses with the learned potential PET-MAD (94 atoms): 428 s on 16 vCPUs (AMD EPYC).", "a search for a step's saddles with the learned potential PET-MAD (94 atoms): 1,184 s on 16 vCPUs (AMD EPYC).", "rev-vdW-DF2 search for a saddle and its ends in our DFT code, with the learned potential PET-MAD choosing the steps (94 atoms): 774 s on 16 vCPUs (AMD EPYC).", "rev-vdW-DF2 relaxation of a slab in our DFT code (84 atoms): 24 s on 16 vCPUs (AMD EPYC).", "rev-vdW-DF2 single point on a slab in our DFT code, with a search for lower electronic states, 3 runs (84 to 94 atoms): 22 to 275 s each on 16 vCPUs (AMD EPYC).", "r²SCAN+rVV10 single point on a slab in our DFT code, with a search for lower electronic states, 2 runs (84 to 94 atoms): 85 to 172 s each on 16 vCPUs (AMD EPYC).", "optB88-vdW single point on a slab in our DFT code, with a search for lower electronic states, 2 runs (84 to 94 atoms): 35 to 44 s each on 16 vCPUs (AMD EPYC).", "RPBE single point on a slab in our DFT code, with a search for lower electronic states, 2 runs (84 to 94 atoms): 26 to 119 s each on 16 vCPUs (AMD EPYC, Intel Xeon).", "searches for saddles and their ends with a learned potential, and not DFT (94 atoms): 22 s on one shared H100.", "rev-vdW-DF2 force constants of an adsorbate by finite differences in our DFT code, 2 runs (94 atoms): 418 to 471 s each on 16 vCPUs (AMD EPYC)."]}